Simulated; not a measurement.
{"formula": "PbScPuO6", "space_group": "P-31c", "property": "orbital make-up of the electronic states", "method": {"name": "r²SCAN+U (U = 1 eV on Pu), with Löwdin's projections of the states", "program": "dft", "known_error": "We haven't tested it with a U on an f shell, and without a U another choice of orbitals often changes a share by 10 to 60% of itself, and typically moves a centre by 0.1 eV, or by 0.3 for an early metal's d and 0.7 for a metal's p."}, "notes": ["The DFT code projects the states on free atoms' orbitals, made orthogonal by Löwdin's method, and our own script averages over energy, so counts and shares are approximate.", "A shell's centre is the mean energy of the middle 80% of its filled states, over all its element's atoms, and its marks are the means around their 10% and 90% points. Its count includes its share of the bonds, so a formally empty shell has one too.", "What a shell has below the lowest energy that is counted, as in the 2s bands of N, O and F, is left out, so its count can be short.", "Energies are from the valence-band top, and states are counted down to −12 eV, or −17 for Pb 6s. A shell may have gaps between its marks, so its centre is a mean and needn't be a level. Weight in a distant band can pull a mark far out, and the centre too.", "The U lowers the filled states of the shell that it acts on and raises the empty ones, so these figures depend on its size.", "In reality the 5f states of Pu are much changed by spin–orbit coupling and by correlation, which are left out, so their figures are only a rough guide.", "The shares of the highest filled and the lowest empty state are means over any states that are degenerate with them. Those within 0.3 eV can differ, since a flatter band nearby can outweigh that state.", "The rest of the states lies in shells that aren't named, such as most elements' outer s, or in no orbital, as between the atoms. Most metals' empty p shells aren't projected on, so their neighbours' counts and shares take in part of that weight.", "The d shells of Sc and Pu are wide enough to take in part of the neighbours' states, so their weight in the filled states can be too high.", "These states are calculated without spin–orbit coupling, which would split Pb 6p.", "The remaining notes are on the crystal's structure and ground state.", "With spin–orbit coupling a gap in r²SCAN+U is usually too narrow, so it needn't be nearer the real one than the gap without.", "r²SCAN+U can choose the wrong magnetic order, or give one to a crystal that really has none."], "caution": "The crystal's structure or ground state is in some doubt; see the notes after the results.", "values": {"filled_shells": {"Pb 6s": {"electrons_per_atom": 1.8, "centre_eV": -5.2, "lower_mark_eV": -6.8, "upper_mark_eV": -0.3}, "Pb 6p": {"electrons_per_atom": 0.7, "centre_eV": -3.33, "lower_mark_eV": -4.3, "upper_mark_eV": -1.3}, "Sc 3d": {"electrons_per_atom": 1.1, "centre_eV": -2.75, "lower_mark_eV": -4.2, "upper_mark_eV": -1.3}, "Pu 6d": {"electrons_per_atom": 1.6, "centre_eV": -3.75, "lower_mark_eV": -5.1, "upper_mark_eV": -2.4}, "Pu 5f": {"electrons_per_atom": 4.7, "centre_eV": -2.27, "lower_mark_eV": -3.5, "upper_mark_eV": -1.0}, "O 2p": {"electrons_per_atom": 4.6, "centre_eV": -2.56, "lower_mark_eV": -4.1, "upper_mark_eV": -1.0}}, "shares_within_0.3_eV_of_the_valence_band_top_percent": {"O 2p": 62, "Pb 6s": 17, "Pu 5f": 11, "Sc 3d": 1, "Pu 6d": 1, "Pb 6p": 1, "the rest": 6}, "shares_within_0.3_eV_of_the_conduction_band_bottom_percent": {"Pu 5f": 77, "O 2p": 17, "Sc 3d": 2, "Pb 6p": 1, "the rest": 2}, "shares_of_the_highest_filled_state_percent": {"O 2p": 64, "Pb 6s": 17, "Pu 5f": 7, "Sc 3d": 2, "Pb 6p": 1, "Pu 6d": 1, "the rest": 8}, "shares_of_the_lowest_empty_state_percent": {"Pu 5f": 80, "O 2p": 11, "Pb 6p": 5, "Sc 3d": 1, "the rest": 2}}, "structure": {"cell": {"a": 5.532, "c": 10.359}, "sites": [["Pb", "2b", 0, 0, 0], ["Sc", "2c", "1/3", "2/3", 0.25], ["Pu", "2d", "2/3", "1/3", 0.25], ["O", "12i", 0.015, 0.3771, 0.6458]], "relaxed_in": "r²SCAN+U (U = 1 eV on Pu)", "starting_structure": "a calculated one from the Alexandria database"}, "ground_state": {"method": "r²SCAN+U", "program": "dft", "energy_above_hull_meV_per_atom": 150, "magnetic_order": "antiferromagnetic"}, "notes_on_the_results": {"notes": ["The remaining notes are on the crystal's structure and ground state.", "The ground state's moments on plutonium are the spins alone, without the orbital moments that spin–orbit coupling brings. The real moments on plutonium, and their order, may be quite different, or they may vanish.", "The electrons with a U may settle in several states, and this is the lowest that a search found in this cell.", "The ground state's band edges weren't searched for again with spin–orbit coupling, so its gap with that may be too wide."]}, "run_times": {"this_property": ["r²SCAN+U single point with density of states (36 atoms, 45 k-points, 360-point k-mesh for the density of states, spin-polarised): 6.2 min on 16 vCPUs (Intel Xeon)."]}}